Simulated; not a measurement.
{"property": "XPS core-level shifts at a defect", "host": "wurtzite GaN", "formula": "GaN", "space_group": "P6_3mc", "defect": "Ge on a site of Ga next to Zn on a site of Ga", "symbol": "Ge_Ga–Zn_Ga(0)", "charge": 0, "series": ["Core-level shifts of Ge in wurtzite GaN", "Core-level shifts of Zn in wurtzite GaN", "Core-level shifts of the host's atoms around a guest on a site of Ga next to Zn on a site of Ga in wurtzite GaN"], "method": "Every value is calculated by DFT, and not measured, in the plane-wave PAW program VASP 6.6.1. The cell has 156 sites, on a lattice from r²SCAN in our DFT code, with one mean-value k-point, a cutoff of 410 eV, a finer grid for the density than usual and the PAW files Ga_d_GW, Ge_d_GW, N and Zn. The start is the lowest state of this charge in an earlier search of many sites, shapes and spins, in r²SCAN and HSE06. Its relaxation is in the meta-GGA r²SCAN, as a closed shell. That state's bonds, charges and core levels are used to choose at most three atoms, within 5.5 Å of the defect. On that structure, r²SCAN, the screened hybrid HSE06 and the GGA PBEsol give each one's binding energy as the difference of two total energies (ΔSCF), without and with a whole core hole. Its electron leaves the cell, the valence electrons relax, and the atoms and the other core electrons are held. The hole has no spin, and there is no spin–orbit coupling. Such an energy holds a constant of the PAW file, so only its shift is given, from a reference in the same supercell. Our own code aligns each cell with the perfect one by its far atoms' core levels, and takes out the potential of a charged defect's images, as Kumagai and Oba's point charges (Phys. Rev. B 89, 195205) in the crystal's calculated static permittivity. Bader charges are from critic2, with the smooth valence density summed in the whole density's basins, so they can differ from all-electron ones. The warm-ups start from neutral atoms' density, which in a charged cell draws a harmless warning from VASP's mixer (BRMIX).", "definitions": "A positive shift is to a higher binding energy. It's that between two peaks of one sample, with one Fermi level, in the limit of few defects. A defect that moves the Fermi level also moves all the peaks together, which isn't counted. A charged defect's own potential is counted, with no screening by free carriers or by a nearby defect of the other sign. The initial-state part is from the Kohn–Sham core level in the ground state, and the screening part is the rest, which is negative where the electrons screen the hole better than at the reference. The final state is the one that an SCF with a closed shell reached, and there are no satellites, widths or intensities. Few atoms lie beside a dilute defect, so a shift doesn't show that its peak could be seen. A small v is a vacancy.", "lab_check": "This method missed its lab check, whose mark was a mean miss of 25%. On 36 shifts of a host's atom with one or two known bonds changed, r²SCAN's mean miss was 0.63 eV, or 56% of the measured shifts' mean size (59% in HSE06 and 52% in PBEsol). Of the 34 that were measured at 0.3 eV or more, it gave 33 the right sign and 1 almost no shift, but it gave the smaller shift of Si–H in silicon the wrong sign. All are lines of O, C, Si, Ge or As, so no metal's line was checked, and none was measured at a lone defect in a bulk crystal. They are of the same bond at a surface, at an interface or in a film, where its strain, screening and charge differ. Our shift was too large in 13 of the 14 where our defect was charged (mostly O–H), and too small in 15 of the 22 where it was neutral. On 6 shifts between two forms of a guest, mostly in heavily doped or implanted samples, r²SCAN's mean miss was 2.55 eV (89%), with every sign right. Most of that miss is from two shifts in SiO₂ between forms of opposite charge, which it made about 2.5 times too large.", "known_error": "In our tests in r²SCAN, a cell about twice as large moved 35 shifts at 16 charged defects by a mean 0.02 eV (1.5% of their mean size) and at most 0.08, and 12 shifts at 6 neutral ones by a mean 0.04 eV (6%) and at most 0.15, at a deep defect in silicon. A cutoff of 600 eV with harder PAW files for the light elements moved 20 shifts by a mean 0.01 eV (0.7%). Like atoms' core levels in the perfect cells differ by up to 0.04 eV, and mostly by under 0.01, so a shift of under 0.1 eV means little. Searching 61 defects again, with three times the random moves, found a lower state at 7 of their 183 stable charges (4%).", "lines": [{"line": "Ge 2p", "atom": "Ge1", "which": "the defect's own Ge", "neighbours_in_r²SCAN": "4 N at 1.85 to 1.89 Å", "Bader_charge_in_r²SCAN_e": 2.03, "against": "the line of Ge_Ga(+1) in the same crystal", "shift_eV": {"r²SCAN": -0.51, "HSE06": -0.51, "PBEsol": -0.49}, "agreement_between_methods": "The three methods agree on the sign. They span 0.02 eV, or 4% of their mean size.", "parts_in_r²SCAN_eV": {"initial_state": -0.51, "screening": 0.0}, "alignment_and_images_included_in_r²SCAN_eV": -0.37, "reference_sites_in_r²SCAN": [{"neighbours": "4 N at 1.88 to 1.89 Å", "Bader_charge_e": 2.03}]}, {"line": "Zn 2p", "atom": "Zn2", "which": "the defect's own Zn", "neighbours_in_r²SCAN": "4 N at 2.00 to 2.07 Å", "Bader_charge_in_r²SCAN_e": 1.1, "against": "the line of Zn_Ga(-1) in the same crystal", "shift_eV": {"r²SCAN": 0.5, "HSE06": 0.51, "PBEsol": 0.49}, "agreement_between_methods": "The three methods agree on the sign. They span 0.02 eV, or 4% of their mean size.", "parts_in_r²SCAN_eV": {"initial_state": 0.5, "screening": 0.0}, "alignment_and_images_included_in_r²SCAN_eV": 0.32, "reference_sites_in_r²SCAN": [{"neighbours": "4 N at 2.02 Å", "Bader_charge_e": 1.1}]}, {"line": "N 1s", "atom": "N3", "which": "the N whose bonds the defect changes most, or one of several such, which is on or near a site of its own, 1.8 Å from the nearest part of the defect", "neighbours_in_r²SCAN": "1 Ge at 1.85 Å, 2 Ga at 1.95 to 1.96 Å and 1 Zn at 2.07 Å", "Bader_charge_in_r²SCAN_e": -1.6, "against": "the line of N in the perfect crystal", "shift_eV": {"r²SCAN": 0.13, "HSE06": 0.13, "PBEsol": 0.12}, "agreement_between_methods": "The three methods agree on the sign. They span 0.01 eV, or 8% of their mean size.", "parts_in_r²SCAN_eV": {"initial_state": 0.12, "screening": 0.01}, "alignment_and_images_included_in_r²SCAN_eV": -0.05, "reference_sites_in_r²SCAN": [{"neighbours": "4 Ga at 1.95 Å", "Bader_charge_e": -1.61}]}], "structure_in_r²SCAN": {"shape": "One Ge lies on a 4-fold site of Ga, with 4 N at 1.85 to 1.89 Å. One Zn lies on a 4-fold site of Ga, with 4 N at 2.00 to 2.07 Å. Those two atoms are 3.20 Å apart.", "largest_force_eV_per_Å": 0.02, "triplet_above_the_closed_shell_at_this_structure_and_k_point_eV": 3.08, "nearest_and_most_shifted_atoms": {"columns": "atom, x, y and z (Å from the defect's middle), Bader charge (e), and initial-state shift (eV; Ga 2p, Ge 2p, N 1s and Zn 2p) from its own site in the perfect crystal, or for one of the defect's own atoms from its reference", "rows": ["Ge1 -0.809 -1.378 -0.011 +2.03 -0.51", "Zn2 0.810 1.379 0.011 +1.10 +0.50", "N3 -0.861 0.354 -0.646 -1.60 +0.12", "N4 0.733 -2.278 -0.623 -1.61 +0.59", "N5 -2.347 -2.297 -0.621 -1.61 +0.57", "N6 -0.805 -1.392 1.883 -1.61 +0.58", "N7 0.786 3.264 -0.665 -1.60 -0.53", "N8 2.438 0.419 -0.664 -1.60 -0.52", "N9 0.791 1.366 2.022 -1.60 -0.48", "Ga10 2.369 4.118 -0.008 +1.62 -0.21", "Ga11 0.791 3.197 2.589 +1.62 -0.19", "Ga12 2.376 0.460 2.593 +1.62 -0.18", "Ga13 3.970 1.361 -0.007 +1.62 -0.21", "Ga14 -0.801 0.443 -2.599 +1.62 +0.04", "Ga15 2.397 -1.360 0.001 +1.61 -0.01", "Ga16 -0.789 0.475 2.590 +1.61 +0.00"]}, "references": {"Ge_Ga(+1)": "One Ge lies on a 4-fold site of Ga, with 4 N at 1.88 to 1.89 Å.", "Zn_Ga(-1)": "One Zn lies on a 4-fold site of Ga, with 4 N at 2.02 Å."}, "primitive_cell_Å": ["3.1839 0.0000 0.0000", "-1.5920 2.7574 0.0000", "0.0000 0.0000 5.1846"], "supercell_matrix": [[3, -1, 1], [-2, -3, 2], [1, -2, -2]], "nearest_image_Å": 12.6}, "run_times": ["r²SCAN relaxation in VASP, with core levels and a triplet's single point, 3 runs (156 atoms): 846 to 1,156 s each on 16 vCPUs (AMD EPYC).", "r²SCAN relaxation of the perfect cell in VASP, with core levels (156 atoms): 701 s on 16 vCPUs (AMD EPYC).", "r²SCAN single point in VASP, and its Bader charges in critic2, 4 runs (156 atoms): 572 to 809 s each on 16 vCPUs (AMD EPYC, Intel Xeon).", "r²SCAN single points without a core hole and with each, in VASP, from a semilocal warm-up, 4 runs (156 atoms): 970 to 1,554 s each on 16 vCPUs (AMD EPYC, Intel Xeon).", "HSE06 single point without a core hole, in VASP, from a semilocal warm-up, 4 runs (156 atoms): 2,467 to 3,015 s each on 16 vCPUs (AMD EPYC, Intel Xeon).", "HSE06 single point with a core hole, in VASP, from a semilocal warm-up, 6 runs (156 atoms): 1,786 to 3,566 s each on 16 vCPUs (AMD EPYC, Intel Xeon).", "PBEsol single points without a core hole and with each, in VASP, from a semilocal warm-up, 4 runs (156 atoms): 486 to 1,238 s each on 16 vCPUs (AMD EPYC, Intel Xeon).", "PBEsol single point without a core hole, in VASP, from a semilocal warm-up (156 atoms): 181 s on 16 vCPUs (Intel Xeon)."]}